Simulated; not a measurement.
{"material": "amorphous SiO₂/largely crystalline HfO₂ with an oxide layer of 50% Ba and 50% Bi", "family": "dipole layers between amorphous silica and largely crystalline hafnia", "design": {"dopant": "Ba", "codopant": "Bi", "share": 50}, "added_cations_1e14_per_cm2": {"Ba": 3.63, "Bi": 3.63}, "method": "Learned potentials made this structure. NEP89 quenched the two films, and PET-MAD relaxed them, and then, with every mass set to 25 u, melted the middle of the stack at 5000 K, held it at 3200 K for 4.5 ps, cooled it to 1400 K in 9 ps and then to 100 K, and relaxed it. r²SCAN at 500 eV (PAW, Γ point, dipole correction) then relaxed it for up to 12 steps, towards 0.12 eV/Å. Atoms tagged 0 stayed where the potentials put them, and those tagged 2 moved as one body. The undoped stacks' and crystalline oxides' values were calculated beforehand in the DFT code, with the same PAW files. A threshold shift is the vacuum step of a blank, which is the same stack with a layer of HfO₂, less this stack's.", "check_against_measurements": "This method missed its check: for six elements, differences between mean shifts were 0.32 V off, where 0.25 was allowed and predicting no change gives 0.44. That supports a large change's direction, and not its size. The other quantities are unchecked. No measured shift was compared for Ba. No measured shift was compared for Bi.", "limits": "There is no silicon channel, gate metal or fixed charge, and the layer was put at the interface by hand. The potentials have no explicit long-range electrostatics. PET-MAD's energies favour large dipoles more than r²SCAN's do, so it probably exaggerates differences between layers. The slab's free faces can set its gap. The melt's height is fixed by an assumed volume for each oxide, which the added thickness mostly repeats.", "note": "This is one small glass. Its step scatters from glass to glass by 0.6 to 1.2 V, depending on the layer, so only the mean of many is a prediction. A state's shares are as the DFT code divides it among the atoms, and another division would give other shares.", "zero_of_the_shifts": "The blank only adds HfO₂ to HfO₂, which should shift nothing, yet its vacuum step lies 0.26 ± 0.05 V from that of the stack with no layer, for an unknown cause. So the zero of these shifts is unsure by about that much, and those from the blank were mostly more negative than the measured ones.", "threshold_shift_of_all_cells_V": {"mean": -1.156, "standard_error": 0.077, "cells": 127, "mean_from_the_stack_with_no_layer": -0.893}, "r2SCAN": {"vacuum_step_hafnia_less_silica_eV": -0.819, "slab_gap_eV": 3.414, "highest_filled_state_shares": {"Si": 0.04, "O": 0.94, "Hf": 0.0, "Bi": 0.0, "Ba": 0.01}, "lowest_empty_state_shares": {"Si": 0.01, "O": 0.44, "Hf": 0.08, "Bi": 0.45, "Ba": 0.03}, "threshold_shift_V": -0.448, "largest_force_left_eV_per_angstrom": 0.066, "dopants": {"Ba": {"effective_coordination_number": 5.33, "oxygen_bond_angstrom": 2.692, "share_of_its_oxygens_on_Si": 0.43, "share_of_its_oxygens_on_Hf": 0.67}, "Bi": {"effective_coordination_number": 3.76, "oxygen_bond_angstrom": 2.19, "share_of_its_oxygens_on_Si": 0.27, "share_of_its_oxygens_on_Hf": 0.73}}, "Si_O_Si_bridges": 43, "oxygens_on_one_Si": 10, "O_O_bonds": 0}, "structure_from_the_learned_potentials": {"cell_angstrom": [10.5, 10.5, 30.0], "elements": "Si O Si O O O O O O Si O O Si O O O Si O O O Si O O O Si O O O O O Si O Si Si Si Si Si Si O O O O O Si Si O O O Si O O Si O Si Si O O Si O Si O O O O Si O O O O O Si O O O O Hf O O O O Hf O O Hf O Hf Hf O O O O O Hf O Hf O Hf O Hf Hf Hf O Hf O Hf O Hf O Hf O O Hf O O Hf O Hf O O O O O O Hf Hf Hf Hf O O O O Hf O O O O O O O O O Hf O O O Bi Bi O Ba O Bi O Bi O O O Ba O Ba O O Ba", "tags": "110101100111101110000000111110101111000111001001001010011001101110010001122221121222121211112112111212122211222112112211121112211222222211112212111111111111111111", "positions_angstrom": [[3.071, 5.695, 17.316], [9.794, 1.722, 12.287], [9.562, 9.841, 6.639], [10.434, 5.992, 12.086], [8.583, 8.67, 6.031], [6.474, 6.004, 9.974], [0.435, 4.573, 14.175], [3.155, 3.699, 8.194], [9.185, 4.072, 5.934], [3.767, 5.628, 11.646], [7.234, 2.048, 12.545], [0.066, 9.861, 13.172], [7.124, 7.495, 9.816], [2.905, 9.26, 7.926], [1.272, 10.273, 9.916], [6.385, 3.386, 10.333], [2.804, 9.81, 9.442], [1.441, 1.63, 7.629], [7.373, 2.01, 6.113], [2.531, 6.176, 7.644], [7.741, 3.559, 6.565], [5.068, 5.57, 7.924], [2.299, 7.861, 5.703], [6.284, 1.317, 8.385], [0.482, 0.952, 13.116], [1.393, 2.646, 9.925], [8.749, 7.704, 13.078], [5.118, 4.727, 11.96], [4.69, 9.595, 12.633], [8.574, 0.166, 7.656], [4.695, 8.545, 11.461], [7.752, 3.458, 8.221], [1.852, 1.2, 10.514], [7.153, 2.405, 9.295], [6.509, 4.835, 11.087], [8.322, 1.226, 11.756], [7.122, 0.737, 7.128], [2.515, 6.272, 6.026], [0.587, 4.054, 7.649], [0.663, 1.549, 14.575], [1.812, 1.212, 12.143], [3.476, 5.568, 10.05], [2.121, 0.061, 5.725], [1.067, 1.28, 6.06], [8.934, 6.543, 11.917], [4.037, 5.784, 5.549], [10.129, 0.573, 5.726], [8.22, 10.126, 12.107], [3.575, 5.255, 8.478], [0.416, 9.106, 7.15], [7.835, 5.254, 12.013], [7.108, 8.424, 6.73], [6.441, 7.72, 16.582], [5.492, 5.781, 6.363], [1.964, 9.177, 6.6], [6.117, 8.459, 10.638], [3.534, 8.7, 10.318], [1.657, 3.068, 8.366], [7.347, 8.009, 8.289], [1.127, 5.771, 13.253], [8.591, 7.318, 10.523], [6.373, 9.893, 6.57], [4.273, 7.094, 12.13], [1.662, 7.028, 14.029], [9.012, 9.328, 13.293], [0.985, 2.749, 5.351], [1.237, 5.369, 5.478], [8.217, 1.539, 10.154], [6.233, 7.219, 6.097], [6.572, 4.59, 6.037], [0.334, 4.105, 6.049], [4.29, 5.381, 16.267], [6.229, 3.749, 19.74], [2.352, 8.224, 22.828], [0.588, 3.29, 24.643], [4.1, 7.11, 23.115], [5.846, 5.704, 22.629], [0.47, 1.59, 20.987], [4.168, 1.52, 20.972], [7.605, 0.483, 24.58], [5.706, 0.004, 20.489], [4.096, 3.294, 24.641], [0.595, 0.481, 24.586], [4.094, 1.859, 23.117], [4.361, 10.481, 16.132], [0.6, 7.107, 23.121], [7.059, 7.965, 18.747], [7.592, 3.293, 24.639], [7.598, 9.454, 20.265], [7.597, 1.52, 20.867], [0.496, 9.528, 20.581], [0.927, 4.301, 20.205], [9.343, 4.443, 24.216], [5.694, 1.304, 18.903], [5.8, 5.516, 20.549], [2.339, 0.447, 22.631], [9.298, 0.034, 20.603], [5.53, 6.46, 18.758], [6.21, 5.388, 16.948], [2.342, 4.442, 24.216], [2.177, 0.193, 20.535], [5.844, 2.975, 22.821], [3.638, 8.059, 19.331], [4.093, 5.734, 24.583], [0.59, 1.857, 23.114], [4.107, 8.542, 24.643], [5.626, 1.559, 16.486], [1.881, 7.044, 19.935], [5.845, 4.444, 24.21], [7.6, 8.543, 24.641], [5.851, 8.227, 22.82], [4.285, 2.821, 19.392], [2.306, 1.813, 19.201], [9.343, 5.703, 22.636], [2.543, 5.308, 20.586], [6.558, 3.43, 17.266], [9.353, 9.695, 24.212], [9.354, 8.225, 22.828], [4.124, 4.152, 20.984], [8.717, 8.815, 17.769], [5.722, 2.348, 14.797], [0.605, 8.54, 24.649], [5.428, 9.089, 18.961], [0.331, 2.712, 19.151], [7.593, 2.435, 18.889], [7.596, 1.859, 23.11], [5.853, 9.692, 24.211], [7.389, 6.794, 20.678], [0.56, 2.649, 17.134], [5.848, 0.45, 22.629], [7.591, 5.735, 24.588], [7.6, 7.11, 23.116], [4.097, 0.483, 24.585], [2.342, 2.971, 22.831], [9.349, 0.45, 22.625], [2.337, 5.699, 22.633], [7.212, 5.498, 15.246], [9.07, 3.704, 19.08], [4.2, 6.803, 20.984], [3.88, 9.514, 20.885], [0.594, 5.732, 24.593], [2.352, 9.692, 24.217], [3.909, 2.379, 17.31], [9.342, 2.977, 22.823], [1.61, 5.25, 16.812], [9.37, 0.05, 16.722], [2.575, 0.65, 17.091], [2.471, 5.094, 12.442], [3.933, 8.004, 14.875], [9.427, 1.084, 18.88], [1.701, 3.514, 15.549], [3.156, 7.307, 17.503], [8.369, 7.256, 15.881], [2.593, 9.745, 18.709], [7.648, 1.187, 16.957], [3.388, 4.798, 18.692], [9.829, 6.21, 19.584], [3.384, 0.818, 9.954], [4.757, 1.661, 12.63], [8.496, 9.596, 14.81], [8.0, 6.197, 17.842], [8.245, 3.295, 14.484]]}, "structure_after_r2SCAN": {"cell_angstrom": [10.5, 10.5, 30.0], "elements": "Si O Si O O O O O O Si O O Si O O O Si O O O Si O O O Si O O O O O Si O Si Si Si Si Si Si O O O O O Si Si O O O Si O O Si O Si Si O O Si O Si O O O O Si O O O O O Si O O O O Hf O O O O Hf O O Hf O Hf Hf O O O O O Hf O Hf O Hf O Hf Hf Hf O Hf O Hf O Hf O Hf O O Hf O O Hf O Hf O O O O O O Hf Hf Hf Hf O O O O Hf O O O O O O O O O Hf O O O Bi Bi O Ba O Bi O Bi O O O Ba O Ba O O Ba", "tags": "110101100111101110000000111110101111000111001001001010011001101110010001122221121222121211112112111212122211222112112211121112211222222211112212111111111111111111", "positions_angstrom": [[3.012, 5.785, 17.19], [9.852, 1.71, 12.19], [9.562, 9.841, 6.639], [10.466, 6.048, 11.992], [8.583, 8.67, 6.031], [6.473, 6.007, 9.969], [0.389, 4.631, 14.083], [3.155, 3.699, 8.194], [9.185, 4.072, 5.934], [3.782, 5.635, 11.645], [7.294, 2.09, 12.53], [0.075, 9.858, 13.122], [7.123, 7.496, 9.81], [2.905, 9.26, 7.926], [1.265, 10.276, 9.904], [6.388, 3.395, 10.329], [2.797, 9.812, 9.439], [1.441, 1.63, 7.629], [7.373, 2.01, 6.113], [2.531, 6.176, 7.644], [7.741, 3.559, 6.565], [5.068, 5.57, 7.924], [2.299, 7.861, 5.703], [6.284, 1.317, 8.385], [0.496, 0.947, 13.074], [1.393, 2.648, 9.923], [8.757, 7.721, 13.036], [5.134, 4.737, 11.959], [4.712, 9.616, 12.604], [8.574, 0.166, 7.656], [4.699, 8.553, 11.443], [7.752, 3.458, 8.221], [1.851, 1.199, 10.503], [7.15, 2.409, 9.292], [6.527, 4.844, 11.086], [8.355, 1.247, 11.728], [7.122, 0.737, 7.128], [2.515, 6.272, 6.026], [0.587, 4.054, 7.649], [0.644, 1.558, 14.527], [1.851, 1.19, 12.129], [3.49, 5.564, 10.047], [2.121, 0.061, 5.725], [1.067, 1.28, 6.06], [8.954, 6.565, 11.876], [4.037, 5.784, 5.549], [10.129, 0.573, 5.726], [8.231, 10.147, 12.062], [3.575, 5.255, 8.478], [0.416, 9.106, 7.15], [7.858, 5.275, 11.993], [7.108, 8.424, 6.73], [6.401, 7.814, 16.49], [5.492, 5.781, 6.363], [1.964, 9.177, 6.6], [6.114, 8.467, 10.614], [3.53, 8.709, 10.315], [1.657, 3.068, 8.366], [7.347, 8.009, 8.289], [1.129, 5.817, 13.184], [8.597, 7.329, 10.485], [6.373, 9.893, 6.57], [4.29, 7.102, 12.11], [1.676, 7.078, 13.94], [9.016, 9.344, 13.244], [0.985, 2.749, 5.351], [1.237, 5.369, 5.478], [8.222, 1.544, 10.126], [6.233, 7.219, 6.097], [6.572, 4.59, 6.037], [0.334, 4.105, 6.049], [4.257, 5.467, 16.176], [6.109, 3.873, 19.606], [2.21, 8.35, 22.72], [0.448, 3.417, 24.536], [3.959, 7.236, 23.007], [5.705, 5.83, 22.522], [0.342, 1.706, 20.873], [4.035, 1.637, 20.863], [7.464, 0.61, 24.472], [5.558, 0.116, 20.394], [3.955, 3.421, 24.534], [0.454, 0.608, 24.478], [3.953, 1.986, 23.009], [4.253, 10.55, 16.044], [0.459, 7.234, 23.014], [6.949, 8.09, 18.682], [7.451, 3.42, 24.532], [7.458, 9.589, 20.182], [7.484, 1.657, 20.765], [0.353, 9.636, 20.498], [0.822, 4.39, 20.111], [9.202, 4.569, 24.109], [5.579, 1.412, 18.801], [5.668, 5.623, 20.451], [2.198, 0.573, 22.524], [9.167, 0.158, 20.509], [5.441, 6.557, 18.659], [6.163, 5.466, 16.891], [2.201, 4.568, 24.109], [2.033, 0.294, 20.432], [5.703, 3.101, 22.714], [3.504, 8.165, 19.222], [3.952, 5.86, 24.475], [0.449, 1.983, 23.007], [3.966, 8.669, 24.536], [5.52, 1.614, 16.412], [1.746, 7.149, 19.824], [5.704, 4.57, 24.103], [7.459, 8.669, 24.533], [5.71, 8.353, 22.712], [4.164, 2.927, 19.283], [2.185, 1.89, 19.073], [9.202, 5.829, 22.528], [2.422, 5.422, 20.482], [6.5, 3.505, 17.149], [9.212, 9.822, 24.105], [9.213, 8.351, 22.72], [4.006, 4.265, 20.876], [8.634, 8.918, 17.742], [5.66, 2.379, 14.715], [0.464, 8.666, 24.541], [5.302, 9.192, 18.869], [0.225, 2.827, 19.034], [7.487, 2.543, 18.793], [7.455, 1.985, 23.003], [5.712, 9.818, 24.104], [7.252, 6.92, 20.616], [0.468, 2.794, 17.014], [5.707, 0.577, 22.522], [7.45, 5.862, 24.481], [7.459, 7.236, 23.008], [3.956, 0.61, 24.477], [2.2, 3.097, 22.724], [9.208, 0.576, 22.517], [2.196, 5.825, 22.526], [7.219, 5.562, 15.216], [8.965, 3.81, 18.962], [4.066, 6.915, 20.869], [3.738, 9.627, 20.778], [0.453, 5.858, 24.486], [2.211, 9.819, 24.109], [3.805, 2.475, 17.201], [9.202, 3.104, 22.715], [1.572, 5.344, 16.638], [9.285, 0.115, 16.672], [2.459, 0.731, 16.984], [2.478, 5.096, 12.421], [3.973, 8.094, 14.833], [9.326, 1.196, 18.776], [1.665, 3.587, 15.438], [3.079, 7.395, 17.391], [8.349, 7.315, 15.857], [2.434, 9.828, 18.606], [7.547, 1.24, 16.868], [3.274, 4.903, 18.584], [9.688, 6.302, 19.584], [3.376, 0.824, 9.921], [4.797, 1.684, 12.547], [8.48, 9.638, 14.748], [7.919, 6.3, 17.812], [8.222, 3.319, 14.534]]}, "run_times": ["melt and quench of 2 cells with the learned potential PET-MAD, 64 runs (162 atoms): 2,281 to 5,493 s each on 4 vCPUs (AMD EPYC, Intel Xeon).", "r²SCAN relaxation, 128 runs (162 atoms): 98 to 1,058 s each on 16 vCPUs (AMD EPYC, Intel Xeon).", "HSE06 single point, 4 runs (162 atoms): 398 to 1,083 s each on 16 vCPUs (AMD EPYC, Intel Xeon)."]}